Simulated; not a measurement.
{"formula": "Sn2SeS", "space_group": "Pmn2_1", "property": "large polarons", "method": {"name": "r²SCAN+rVV10, by Fröhlich's model and Feynman's solution of it, from the band masses, the Born charges and the vibrations at Γ, with the response to a field in r²SCAN", "program": "dft", "known_error": "In our tests on six simple semiconductors and halides, the electrons' coupling lay within 20% of the value that follows from measurements in five (listed by Devreese, arXiv:cond-mat/0004497) and was half of it in CuCl (whose measured phonon we took from memory), and holes, edges of d or f bands and compounds of Pb, Bi or Po weren't tested."}, "notes": ["Spin–orbit coupling is left out. Where an edge is made of the levels of Sn or Se, other than s levels, it can change that carrier's mass severalfold, and the other values change with the mass.", "Masses are in electron masses, at the polar phonons' energy from each band edge, and α is the Fröhlich coupling. The model leaves out short-range forces, which can trap a carrier whatever its α.", "Here k is in the reciprocal vectors of the cell that is given."], "caution": "Some of these results are doubtful; see the notes after them.", "values": {"electron_frohlich_coupling": 0.454, "electron_polaron_binding_meV": 12, "electron_polaron_mass_m_e": 0.27, "hole_frohlich_coupling": 0.589, "hole_polaron_binding_meV": 16, "hole_polaron_mass_m_e": 0.4, "mean_longitudinal_polar_phonon_meV": 26}, "structure": {"cell": {"a": 4.038, "b": 11.342, "c": 4.524}, "sites": [["Sn", "2a", 0, 0.1278, 0], ["Sn", "2a", 0, 0.6364, 0.2549], ["Se", "2a", 0, 0.3952, 0.349], ["S", "2a", 0, 0.9019, 0.8756]], "relaxed_in": "r²SCAN+rVV10", "starting_structure": "a calculated one from the Open Quantum Materials Database"}, "ground_state": {"method": "r²SCAN+rVV10", "program": "dft", "energy_above_hull_meV_per_atom": 5, "magnetic_order": "none"}, "notes_on_the_results": {"notes": ["ε∞ is 13.76 and ε₀ is 29.2, and 1/ε∞ − 1/ε₀, as a mean over directions, is 0.0383. The longitudinal polar modes that screen most lie between 20 and 35 meV.", "Electrons, at a point near k = (0.33, 0, 0): the conductivity mass is 0.25, and α uses ⟨√m⟩² = 0.27. Summed over the polar modes, α is 0.45, and with a mean phonon of 27 meV the length √(ħ/2mω) is 23.0 Å. The polaron is bound by 12.2 meV, and its mass is 0.27. With the band's anisotropy, the coupling is taken to add to the polaron's mass as α = 0.50 would in a round band. By direction and band, the masses run from about 0.18 to 0.62 or more, so one mass stands for them only roughly.", "Holes, at a point near k = (0, 0.5, 0.44): the conductivity mass is 0.35, and α uses ⟨√m⟩² = 0.46. Summed over the polar modes, α is 0.59, and with a mean phonon of 27 meV the length √(ħ/2mω) is 17.6 Å. The polaron is bound by 15.9 meV, and its mass is 0.40. With the band's anisotropy, the coupling is taken to add to the polaron's mass as α = 0.82 would in a round band. By direction and band, the masses run from about 0.19 to 4.8 or more, so one mass stands for them only roughly.", "With so narrow a calculated gap, ε∞ and a light band's mass can be far off, and the polarons' values with them.", "The remaining notes are on the crystal's structure and ground state.", "At its size, the gap in r²SCAN+rVV10 is typically 20 to 40% too narrow, by our tests, and can be under half the real one."]}, "run_times": {"this_property": ["r²SCAN+rVV10 finite-difference Γ-point phonons with their ground state (8 atoms, 100 k-points): 75 s on 16 vCPUs (Intel Xeon).", "r²SCAN DFPT permittivity and Born charges with their ground state (8 atoms, 100 k-points, 440-point k-mesh for the density and further k-points of its own for the field's response): 2.0 min on 16 vCPUs (Intel Xeon).", "r²SCAN+rVV10 single point with band energies, 2 runs (8 atoms, 50 k-points): 16 s (bands at 99 k-points) and 17 s (bands at 105 k-points) on 16 vCPUs (Intel Xeon).", "r²SCAN+rVV10 single point with band energies, 2 runs (8 atoms, 50 k-points): 11 s (bands at 1 k-point) and 13 s (bands at 11 k-points) on 4 vCPUs (Intel Xeon).", "Together these used 62 vCPU-minutes."]}}